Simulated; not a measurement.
{"formula": "In2Ti2O7", "space_group": "C2/m", "property": "point defect", "of": {"defect": "N on O's site", "site": ["O", "4i", 0.429, 0, 0.7271]}, "method": {"name": "r²SCAN supercell at one k-point, searched from several starting structures in PBEsol, relaxed in VASP, given its energies by single points in our DFT code, corrected for its size, and set against HSE06's band edges", "program": "VASP 6.6.1 for the supercells' structures, with our DFT code for their energies, our DFT code for the band edges and the permittivity, and pydefect 0.10.1 for the correction", "known_error": "Twenty-four acceptors' levels were 0.26 eV from measured ones on average, and mostly too deep; formation energies were 0.5 eV off for Schottky and Frenkel pairs, nearly all in halides, and a like calculation of neutral oxygen vacancies was 0.8 eV off. All those tests but the oxygen vacancies' had VASP's energies for the supercells, and not our DFT code's. The cells weren't relaxed again in our DFT code, which would usually change the energies only slightly. A capture's relaxation and emission peak are more sensitive to that."}, "notes": ["The remaining notes are on the crystal's structure and ground state.", "In a wide-gap oxide of Ti, V, Nb, Ta, Mo or W, the gap in r²SCAN is typically 0 to 15% below the measured edge of absorption, by our tests."], "caution": "Some of these results are doubtful; see the notes after them.", "structure": {"cell": {"a": 6.493, "b": 9.064, "c": 5.208, "beta": 100.72}, "sites": [["In", "4g", 0, 0.3117, 0], ["Ti", "4i", 0.2501, 0, 0.3994], ["O", "2c", 0, 0, 0.5], ["O", "4i", 0.429, 0, 0.7271], ["O", "8j", 0.2322, 0.1699, 0.2062]], "relaxed_in": "r²SCAN", "starting_structure": "a calculated one, made by putting other elements into a structure from the Materials Project or the Crystallography Open Database and relaxing it with the learned potential PET-OMat"}, "values": {"host_band_gap_eV": 4.86, "stable_charges": null, "transition_levels": [{"charges": "+3/+2", "above_valence_band_eV": null, "below_conduction_band_eV": null}, {"charges": "+2/+1", "above_valence_band_eV": null, "below_conduction_band_eV": null}, {"charges": "+1/0", "above_valence_band_eV": null, "below_conduction_band_eV": null}, {"charges": "0/-1", "above_valence_band_eV": 2.11, "below_conduction_band_eV": 2.75}], "formation_energy_with_fermi_level_at_valence_band_top_eV": {"+3": null, "+2": null, "+1": null, "0": 3.04, "-1": 5.15}, "formation_energy_with_fermi_level_in_mid_gap_eV": 2.72, "growth_for_these_energies": {"favours_the_defect": "most", "chemical_potentials_from_elements_at_0_K_eV": {"N": -1.03, "O": -3.08}, "in_equilibrium_with": ["the phases into which the crystal would decompose, in its place", "elemental In", "N₂ gas at 1000 K and 1 bar", "solid In₂O₃ from the Materials Project"]}, "unpaired_electrons": {"+3": null, "+2": null, "+1": 0, "0": 1, "-1": 0}, "capture_of_a_carrier": {"charge_before": 0, "captures": "electron", "zero_phonon_line_eV": 2.75, "relaxation_energy_eV": 1.18, "mean_phonon_energy_meV": 60, "huang_rhys_factor": 19.7, "classical_barrier_to_nonradiative_capture_eV": 0.52, "emission_peak_if_radiative_eV": 1.57, "emission_width_at_300_K_eV": 0.69}}, "ground_state": {"method": "r²SCAN", "program": "our DFT code", "energy_above_hull_meV_per_atom": 33, "magnetic_order": "none"}, "notes_on_the_results": {"notes": ["Charges from +3 to −1 were calculated, in a supercell of 66 atoms whose images lie 10.4 Å apart. There, at one mean-value k-point, away from Γ, VASP relaxed 19 defect structures with PBEsol, and then, with r²SCAN, the best at each charge that the defect held. A relaxation stops, often at its first step in the second functional, once it is predicted to gain under 4 meV more in the first or 8 meV in the second, and that gain is counted. One that runs out of steps may have up to 50 meV left. The size correction (after Kumagai and Oba) uses a static permittivity of 10.6 to 18.1 by axis. Of three sites it is on the one that is lowest at a charge of −1, by 0.16 and 0.47 eV in PBEsol. Its other charges were started only there, and on another site its levels may differ.", "Aligned by the mean electrostatic potential, HSE06's valence-band top lies 0.67 eV below r²SCAN's, and its conduction-band bottom 0.39 eV above r²SCAN's, whose gap is 3.80 eV with the supercell's settings. Unless it is said below, a deep level stays put while those edges move, so its depth changes by that edge's shift.", "The formation energies and levels are from single points in our DFT code with r²SCAN, at the same k-point, on the structures that VASP relaxed: the perfect cell's and the defect's at charges of +3, +2, +1, 0 and −1. The elements' energies are our DFT code's too, as the chemical potentials are. The structures, the spins, the orbitals that decide which states count and the relaxation that follows a capture are VASP's. So are r²SCAN's own gap and band edges above, and the energy by which the perfect crystal traps a carrier, which therefore compares only roughly with the energies here.", "At a charge of −1, it has 2 Ti at 1.86 to 2.19 Å and 2 In at 2.16 Å, where O had 2 Ti at 1.88 to 2.30 Å and 2 In at 2.21 Å. At a charge of 0, with one unpaired electron and 67% of the atoms' spin on one N, it has 1 Ti at 1.93 Å and 2 In at 2.19 Å, where O had 1 Ti at 1.88 Å and 2 In at 2.21 Å. At a charge of +2, with one unpaired electron and 80% of the atoms' spin on one N and one O, it has 1 O at 1.35 Å and 1 Ti at 2.00 Å, where O had 1 Ti at 1.88 Å and 2 In at 2.21 Å (of which 2 In are now 2.47 Å away), and lies 0.8 Å off the site, and one O atom has moved 0.9 Å towards the defect's site. At a charge of +3, with two unpaired electrons and 84% of the atoms' spin on one N and one O, it has 1 O at 1.25 Å and 1 In at 2.39 Å, where O had 1 Ti at 1.88 Å and 2 In at 2.21 Å (of which 1 In is now 2.92 Å away and 1 Ti is now 2.21 Å away), and lies 0.8 Å off the site, and one Ti atom has moved 1.2 Å off its site.", "These energies put the crystal 33 meV per atom above its competing phases of other formulas, so it is taken as level with them, which narrows the chemical potentials' range or fixes them.", "At a charge of 0 the defect can capture an electron from the conduction-band bottom, which frees 2.75 eV. The atoms then move, by 2.8 amu^½ Å in mass-weighted distance, and give 1.18 eV to phonons, so the emission peaks at 1.57 eV. Of that relaxation, 0.32 eV is the correction for the cell's size, mostly for the ions' polarisation beyond it. The motion and its forces are only those within the cell. By the forces that set off that motion, the phonons' mean energy is 60 meV, and so the Huang–Rhys factor is 20. That makes the band 0.63 eV wide at half its height in the cold, and 0.69 eV at 300 K. The two states' parabolas cross 0.52 eV up, which is the classical barrier to capture without light. Any error in HSE06's gap passes into these energies. Stiff modes rule the phonons' mean energy, so the Huang–Rhys factor is a lower bound. The electron is taken from its band's edge, though by this method it first traps itself in this crystal, by 0.29 eV, which would lower the zero-phonon line by as much. In our tests in GaN, this method's emission peaks were 0.15 to 0.9 eV too low.", "Where this defect's charge is +3, an atom has left its site, or a carrier lies some way off, so the defect has no clear centre. The size correction's point charge is then put at whichever of several places, among the defect's parts, makes the correction largest. One point charge describes so extended a defect only roughly, so that energy and its levels are less sure.", "The closed shell at a charge of +1 came out unstable beside a stable open one, from whose structure it wasn't started. So a lower form or spin of it may have been missed, and its energy and levels aren't settled.", "These numbers aren't settled, and are only for information. With the Fermi level at the valence-band top, the formation energy came out at 1.38 eV at a charge of +1.", "N₂ and O₂ are taken as no richer than at 1000 K and 1 bar, and all else is at 0 K. With the Fermi level near enough to the valence-band top its energy is below zero, so it would form until it had pushed the Fermi level back.", "Its structure at a charge of +1 isn't described here, and may differ by bonds that are broken or made. No charge more positive than +3 was calculated, though it may reach one, so a level may be missing, and the formation energy too high. Each charge's spin was chosen at a k-point that splits degenerate levels, and in PBEsol unless another came close there, so a higher one may be the true one. Only the nearest neighbours are listed, so longer bonds may be left out. In such a compound of Ti, HSE06's gap may be too wide as well as too narrow, and the levels' depths err with it. The edges' error also passes into the formation energies of charged states, and of those with a shallow or localised carrier.", "With two or more holes, this defect may have a lower structure than the search found, since the atoms around it can then bond or move in more ways than were tried. So the values that this is likeliest to change aren't given, and the others are for the structures that were found."]}, "run_times": {"this_property": ["Our DFT code, r²SCAN single point (11 atoms, 64 k-points): 7 s on 4 vCPUs (AMD EPYC).", "Our DFT code, HSE06 single point with band energies (11 atoms, 36 k-points, bands at 5 k-points): 35 s on 16 vCPUs (AMD EPYC).", "Our DFT code, r²SCAN single point with band energies (11 atoms, 144 k-points, bands at 4 k-points): 9 s on 4 vCPUs (AMD EPYC).", "Our DFT code, r²SCAN DFPT Γ-point phonons, permittivity and Born charges with their ground state (11 atoms, 64 k-points, further k-points of its own for the field's response): 20 s on 16 vCPUs (AMD EPYC).", "pydefect, finite-size charge corrections, 22 runs: 2 to 3 s each on 4 vCPUs (AMD EPYC), summing to 51 s.", "Our DFT code, r²SCAN single point, 6 runs (66 atoms, 1 k-point): from 26 s (charged cell) to 66 s on 4 vCPUs (Intel Xeon), summing to 4.4 min.", "Its runs, timed or not, include those on the perfect crystal, and any on an element, but not those behind its hull of competing phases."]}}